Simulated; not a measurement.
{"formula": "K2CuNbSe4", "space_group": "Fddd", "property": "band gap under pressure", "method": {"name": "r²SCAN+rVV10, from cells of slightly less and more volume with the shape and atoms relaxed, at 0 K", "program": "dft", "known_error": "In our tests of r²SCAN on nine mostly stiff crystals without moments, the gap's dE/d ln V was on average 1.0 eV from the measured one and its dE/dP 7 meV per GPa, though a soft crystal's error per GPa can be many times that."}, "notes": ["The remaining notes are on the crystal's structure and ground state.", "r²SCAN+rVV10 puts Cu's and Ag's filled d levels too high, so such a compound's gap is typically 0.6 to 1.1 eV too narrow, and can close."], "caution": "Some of these results are doubtful; see the notes after them.", "structure": {"origin_choice": 2, "cell": {"a": 5.709, "b": 13.387, "c": 23.793}, "sites": [["K", "16g", 0.125, 0.125, 0.4451], ["Cu", "8a", 0.125, 0.125, 0.125], ["Nb", "8b", 0.125, 0.125, 0.625], ["Se", "32h", 0.1213, 0.2707, 0.9327]], "relaxed_in": "r²SCAN+rVV10", "starting_structure": "a calculated one from the Materials Project"}, "values": {"gap_slope_with_pressure_meV_per_GPa": -14.2, "gap_slope_with_log_volume_eV": 0.31, "least_direct_gap_slope_with_log_volume_eV": 0.02, "hydrostatic_bulk_modulus_GPa": 21.4}, "ground_state": {"method": "r²SCAN+rVV10", "program": "dft", "energy_above_hull_meV_per_atom": 0, "band_gap_eV": 1.86, "magnetic_order": "none"}, "notes_on_the_results": {"notes": ["With 2% less and more volume (steps of 0.02 in ln V), and the shape and atoms relaxed, the pressure changes by +0.46 and −0.40 GPa, which is a bulk modulus of 21.4 GPa. Each 1% of volume changes a by 0.11%, b by 0.48% and c by 0.41%.", "The r²SCAN+rVV10 gap changes by −6 meV when squeezed and by +6 meV when stretched, so dE/d ln V is 0.31 eV and dE/dP is −14.2 meV per GPa.", "The least direct gap changes by −1 meV when squeezed and by 0 meV when stretched, so its dE/d ln V is 0.02 eV and its dE/dP is −1.0 meV per GPa.", "A slope of under 1 eV in the volume is within the method's error, so even its sign is unsure."]}, "run_times": {"this_property": ["r²SCAN+rVV10 relaxation in a fixed cell, 6 runs (16 atoms, 120 k-points): from 14 s (1 step) to 20 s (3 steps) on 16 vCPUs (AMD EPYC), summing to 1.8 min.", "r²SCAN+rVV10 single point with band energies, 3 runs (16 atoms, 20 k-points, bands at 25 k-points): 7 to 8 s each on 16 vCPUs (AMD EPYC), summing to 23 s.", "Together these used 34 vCPU-minutes."]}}